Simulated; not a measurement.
{"formula": "CsTlNiBr6", "space_group": "P312", "property": "refractive index and optical absorption", "method": {"name": "r²SCAN+U+rVV10 by independent particles, moved to HSE06's gap, without excitons, local fields, phonons or spin–orbit coupling", "program": "dft", "known_error": "We have no test on magnets, and in our tests on 54 other crystals with direct gaps over 1.2 eV, it missed the refractive index measured below the gap by 3% on average."}, "notes": ["In a magnet one shift for all transitions is crude, and those within an ion's own shell, which colour many such crystals, are missing. If p, d or f levels of Tl form a band edge, spin–orbit coupling mixes them, which can brighten a weak or forbidden transition, though not one that parity forbids, and can shrink the spread between polarisations.", "Spin–orbit coupling, which is left out, narrows the band gap by an estimated 0.12 eV, and may move the onsets by as much.", "The onsets share the error of HSE06's gap. In our tests on 44 magnetic insulators of 3d metals, HSE06 missed the measured gap, mostly an edge of absorption, by 0.7 eV on average, and was usually too wide.", "The remaining notes are on the crystal's structure and ground state.", "In our tests on five chlorides and bromides, the gap in r²SCAN with a U was up to 1.5 eV too narrow.", "With spin–orbit coupling a gap in r²SCAN+U+rVV10 is usually too narrow, so it needn't be nearer the real one than the gap without.", "r²SCAN+U+rVV10 can choose the wrong magnetic order, or give one to a crystal that really has none."], "caution": "The crystal's structure or ground state is in some doubt; see the notes after the results.", "values": {"refractive_index_at_long_wavelengths": 1.93, "electronic_permittivity": 3.72, "refractive_index_at_589_nm": 2.04, "refractive_index_at_589_nm_by_polarisation": {"across c": 2.08, "along c": 1.96}, "birefringence_at_long_wavelengths": 0.07, "birefringence_at_589_nm": 0.115, "abbe_number": null, "onset_of_direct_absorption_at_1_per_μm_eV": 2.84, "onset_above_band_gap_eV": 0.19, "onset_of_direct_absorption_at_10_per_μm_eV": 3.07, "direct_absorption_at_589_nm_per_μm": 0, "efficiency_of_an_ideal_solar_cell_0.5_μm_thick_by_direct_absorption_percent": 6.6}, "structure": {"cell": {"a": 6.819, "c": 8.172}, "sites": [["Cs", "1a", 0, 0, 0], ["Tl", "1d", "1/3", "2/3", 0.5], ["Ni", "1f", "2/3", "1/3", 0.5], ["Br", "6l", 0.3727, 0.0218, 0.6861]], "relaxed_in": "r²SCAN+U+rVV10 (U = 2.4 eV on Ni)", "starting_structure": "a calculated one from the Alexandria database"}, "ground_state": {"method": "r²SCAN+U+rVV10", "program": "dft", "energy_above_hull_meV_per_atom": 59, "magnetic_order": "ferromagnetic", "kind_of_order_is_decided_in_this_method": false}, "notes_on_the_results": {"notes": ["Every transition is moved up by 0.66 eV, which makes the least direct gap 2.66 eV, as in HSE06. That is also its band gap, to within 0.02 eV.", "The transition across r²SCAN+U+rVV10's least direct gap, at Γ, is forbidden or nearly so: its Kane energy 2|p|²/m is under 0.01 eV. The first transition at that point whose mean Kane energy is 1 eV or more lies 0.19 eV higher.", "Some polarisation reaches 1 per μm at 2.82 eV, and at 2.92 eV all of them do, a spread of 0.09 eV. By axis, it is first reached at 2.82 eV across c and 2.92 eV along c.", "Up to 10 eV, the mean ε₂, smoothed by 0.1 eV, has peaks of 2.2 at 3.3 eV, 2.8 at 4.7 eV, 2.1 at 5.7 eV and 4.9 at 7.8 eV.", "The mean index rises by 0.1270 from 656 to 486 nm, for an Abbe number of 8.2, which doesn't count, since the crystal absorbs at or near those wavelengths.", "Sunlight (AM1.5G) offers 4.6 mA/cm² above the band gap of 2.64 eV, of which a film 500 nm thick on a mirror, with no reflection at its front, absorbs 3.1. With only the radiative loss of a perfect absorber with that gap, a film's efficiency would be 6.6%.", "The remaining notes are on the crystal's structure and ground state.", "The magnetic order is undecided, since the lowest states are too close to rank with confidence.", "The gap depends on the order: in r²SCAN+U+rVV10 and on the same k-points, another state, with opposed spins and no net moment, has a gap that is 0.05 eV wider."]}, "run_times": {"this_property": ["HSE06 single point with band energies (9 atoms, 3×3×3 k-mesh, bands at 5 k-points, spin-polarised): 54 s on 16 vCPUs (Intel Xeon).", "r²SCAN+U+rVV10 single point with independent-particle optics (9 atoms, 180 k-points, 103 bands, k·p interpolation between the k-points, spin-polarised): 73 s on 16 vCPUs (Intel Xeon).", "r²SCAN+U+rVV10 single point with independent-particle optics (9 atoms, 180 k-points, 1 k-point for the optics, 25 empty bands, spin-polarised): 51 s on 16 vCPUs (Intel Xeon).", "Together these used 47 vCPU-minutes."]}}